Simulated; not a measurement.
{"material": "Nb₃Au on AlN(0001)", "family": "contacts to nitride semiconductors", "design": {"semiconductor": "AlN", "face": "(0001)", "contact": "Nb3Au"}, "name": "Nb₃Au on AlN(0001)", "semiconductor": "AlN", "semiconductor_face": "(0001)", "contact": "Nb3Au", "contact_structure": "relaxed from COD 1510254", "contact_space_group": "Pm-3n", "spin": "none, so any magnetic order is left out", "terminating_element": null, "segregated_element": null, "method": "Periodic cells of alternating semiconductor and contact, each with two interfaces and its own orientation of the contact, which takes the strain. The learned potential PET-MAD chose each cell's endings and arrangement. Our DFT code then relaxed all but the semiconductor's middle in r²SCAN (PAW, 480 eV). A barrier joins r²SCAN's Fermi level to the bulk's HSE06 band edges through the electrostatic potential in that middle, with spin–orbit coupling in the valence edge. It is the named face's, and the interface energy is the mean of that face's and the opposite one's. The interface energy is against the bulk semiconductor and the strained contact, whose strain energy is the learned potential's, at the chemical potentials given, which are in the middle of any range that is left free, and against the pure element for any added atoms. That with no reservoir has each cell at the potentials that favour it least, of those that the two crystals allow. A relaxation has settled once its forces are under 0.12 eV/Å and the next step promises under 0.03 eV, or once they are under 0.35 eV/Å and two steps have gained under 0.03 eV.", "check_against_measurements": {"summary": "This method failed its comparison with measurements on such contacts. Against published electron barriers of 13 contacts on GaN and AlN, it was 1.16 eV off (root mean square), though studies of n-type and p-type layers differ by more than that among themselves. Within one study, the difference between two contacts was 1.00 eV off, which is worse than the 0.42 eV of predicting none. AlGaN₂, BN, most compounds and interface energies are unchecked. That comparison came before the search was made to favour stoichiometric faces, and a rerun of most of its cases was still worse than predicting none. The calculated gaps of GaN and AlN are 3.15 and 5.61 eV, against a measured 3.43 (Liu et al., MRS Proceedings) and 6.02 (Physical Review B 82, 075208, 2010). So these values are this method's, and aren't known to be a real contact's.", "properties": {}}, "notes": ["with one cell, the barrier is that of the arrangement found, and another search could give a different one", "on this polar face the barrier is rough, as the potential's slope in the semiconductor's middle is followed in a straight line to the face", "every interface is clean and at 0 K; the search lets the outer 3 to 4 Å of each crystal mix, which for a reactive metal can take up most or all of the contact, as that may be only 11 Å thick", "the search is short and can miss the lowest arrangement, and the barriers have no image lowering or band bending", "the k-mesh is shifted to leave out the zone's centre, so states at a band's very edge aren't sampled; a negative barrier means that the Fermi level lies in the band, and its size is rough", "VASP supplied the band edges' small steps from the k-mesh to the true extrema, and the spin–orbit shift", "in choosing the cells, any more or less N than a stoichiometric face has was priced at whichever end of the semiconductor's range of chemical potentials favours it least", "the search could add or remove outer atoms, so the element that meets the contact needn't be the one that usually ends this face"], "electron_barrier_eV": 2.48, "hole_barrier_eV": 3.13, "hse06_band_gap_eV": 5.61, "interface_energy_J_per_m2": 2.12, "interface_energy_with_no_reservoir_J_per_m2": 2.13, "values_are": "means over the cells", "cells_without_a_result": 0, "barrier_standard_error_eV": 0.27, "barrier_standard_error_is": "from the 0.27 eV by which such a contact's cells usually scatter", "chemical_potentials_against_the_elements_eV": {"Al": -1.63, "N": -1.63, "Nb": -0.09, "Au": -0.26}, "cells": [{"contact_face": "(210)", "contact_strains_percent": [6.5, 3.1], "area_angstrom2": 66.8, "formula": "Al72Au12N72Nb35", "electron_barrier_eV": 2.48, "hole_barrier_eV": 3.13, "interface_energy_J_per_m2": 2.12, "rough_electron_barrier_at_the_opposite_face_eV": 2.1, "k_mesh": [6, 2, 1], "largest_force_eV_per_angstrom": 0.108, "relaxation_settled": true, "thickest_mixed_layer_angstrom": 0.0, "contact_atoms": 47, "contact_atoms_over_3.6_angstrom_from_the_semiconductors": 30, "structure_from_the_learned_potential": {"lattice_angstrom": [[0.0, 5.38, 0.0], [-12.424, 0.0, 0.0], [2.523, 1.706, 35.761]], "species": ["Nb", "Nb", "Au", "Nb", "Nb", "Nb", "Nb", "Au", "Au", "Nb", "Nb", "Nb", "Nb", "Nb", "Nb", "N", "N", "N", "N", "N", "N", "N", "N", "Al", "Al", "Al", "Al", "Al", "Al", "Al", "Al", "N", "N", "N", "N", "N", "N", "N", "N", "Al", "Al", "Al", "Al", "Al", "Al", "Al", "Al", "N", "N", "N", "N", "N", "N", "N", "N", "Al", "Al", "Al", "Al", "Al", "Al", "Al", "Al", "N", "N", "N", "N", "N", "N", "N", "N", "Al", "Al", "Al", "Al", "Al", "Al", "Al", "Al", "N", "N", "N", "N", "N", "N", "N", "N", "Al", "Al", "Al", "Al", "Al", "Al", "Al", "Al", "N", "N", "N", "N", "N", "N", "N", "N", "Al", "Al", "Al", "Al", "Al", "Al", "Al", "Al", "N", "N", "N", "N", "N", "N", "N", "N", "Al", "Al", "Al", "Al", "Al", "Al", "Al", "Al", "N", "N", "N", "N", "N", "N", "N", "N", "Al", "Al", "Al", "Al", "Al", "Al", "Al", "Al", "N", "N", "N", "N", "N", "N", "N", "N", "Al", "Al", "Al", "Al", "Al", "Al", "Al", "Al", "Nb", "Nb", "Nb", "Au", "Nb", "Au", "Nb", "Au", "Nb", "Nb", "Nb", "Nb", "Au", "Nb", "Nb", "Au", "Nb", "Nb", "Nb", "Nb", "Au", "Nb", "Nb", "Au", "Nb", "Nb", "Nb", "Nb", "Au", "Nb", "Nb", "Au"], "cartesian_positions_angstrom": [[-4.44, 3.882, -14.94], [-9.354, 2.442, -14.425], [-3.253, 1.125, -14.488], [-9.385, 5.099, -14.36], [-0.297, 1.11, -14.318], [-6.327, 1.085, -14.312], [-2.018, 3.782, -13.759], [-6.92, 3.762, -13.314], [-10.776, 1.141, -12.446], [-4.526, 2.566, -12.333], [-12.125, 3.855, -12.259], [-4.572, 5.308, -12.223], [-1.715, 1.048, -12.041], [-7.744, 0.951, -12.003], [-9.33, 3.725, -11.855], [-0.07, 5.329, -10.395], [-3.15, 0.033, -10.346], [-1.528, 2.597, -10.343], [-6.168, 0.053, -10.346], [-7.822, 2.64, -10.296], [-10.855, 2.773, -10.275], [-9.226, 5.336, -10.265], [-4.658, 2.741, -10.235], [-1.617, 4.407, -9.758], [-12.394, 1.781, -9.703], [-6.204, 1.823, -9.661], [-3.12, 1.804, -9.647], [-7.659, 4.442, -9.642], [-10.905, 4.545, -9.631], [-9.345, 1.768, -9.625], [-4.661, 4.506, -9.6], [-1.567, 4.468, -7.847], [-12.414, 1.779, -7.819], [-6.214, 1.799, -7.783], [-3.107, 1.795, -7.781], [-7.739, 4.474, -7.776], [-10.877, 4.499, -7.777], [-9.328, 1.784, -7.767], [-4.66, 4.495, -7.754], [-1.546, 2.687, -7.188], [-0.022, 5.375, -7.181], [-3.093, 0.0, -7.166], [-10.88, 2.688, -7.17], [-9.31, 5.372, -7.16], [-7.766, 2.684, -7.156], [-4.66, 2.69, -7.154], [-6.209, 0.012, -7.142], [-9.318, -0.005, -5.281], [-10.876, 2.689, -5.288], [-6.211, 5.382, -5.27], [-7.767, 2.688, -5.278], [-3.099, 5.379, -5.285], [-4.658, 2.688, -5.278], [-0.008, -0.002, -5.295], [-1.548, 2.69, -5.298], [-10.876, 4.482, -4.673], [-0.002, 1.791, -4.673], [-7.766, 4.481, -4.665], [-9.322, 1.791, -4.67], [-4.655, 4.484, -4.668], [-6.212, 1.795, -4.663], [-1.552, 4.48, -4.669], [-3.101, 1.793, -4.672], [-10.871, 4.483, -2.781], [0.0, 1.793, -2.781], [-7.765, 4.483, -2.781], [-9.318, 1.793, -2.781], [-4.659, 4.483, -2.781], [-6.212, 1.793, -2.781], [-1.553, 4.483, -2.781], [-3.106, 1.793, -2.781], [-9.318, 0.0, -2.193], [-10.871, 2.69, -2.193], [-6.212, 5.38, -2.193], [-7.765, 2.69, -2.193], [-3.106, 5.38, -2.193], [-4.659, 2.69, -2.193], [0.0, 0.0, -2.193], [-1.553, 2.69, -2.193], [-9.318, 0.0, -0.294], [-10.871, 2.69, -0.294], [-6.212, 5.38, -0.294], [-7.765, 2.69, -0.294], [-3.106, 5.38, -0.294], [-4.659, 2.69, -0.294], [0.0, 0.0, -0.294], [-1.553, 2.69, -0.294], [-10.871, 4.483, 0.294], [0.0, 1.793, 0.294], [-7.765, 4.483, 0.294], [-9.318, 1.793, 0.294], [-4.659, 4.483, 0.294], [-6.212, 1.793, 0.294], [-1.553, 4.483, 0.294], [-3.106, 1.793, 0.294], [-10.871, 4.483, 2.193], [0.0, 1.793, 2.193], [-7.765, 4.483, 2.193], [-9.318, 1.793, 2.193], [-4.659, 4.483, 2.193], [-6.212, 1.793, 2.193], [-1.553, 4.483, 2.193], [-3.106, 1.793, 2.193], [-9.318, 0.0, 2.781], [-10.871, 2.69, 2.781], [-6.212, 5.38, 2.781], [-7.765, 2.69, 2.781], [-3.106, 5.38, 2.781], [-4.659, 2.69, 2.781], [0.0, 0.0, 2.781], [-1.553, 2.69, 2.781], [-9.32, -0.001, 4.688], [-10.872, 2.692, 4.688], [-6.206, 5.38, 4.689], [-7.761, 2.69, 4.703], [-3.111, 5.382, 4.693], [-4.656, 2.692, 4.683], [0.001, -0.002, 4.689], [-1.558, 2.689, 4.692], [-10.872, 4.483, 5.264], [-0.002, 1.793, 5.254], [-7.761, 4.494, 5.254], [-9.324, 1.791, 5.255], [-4.658, 4.477, 5.268], [-6.195, 1.792, 5.26], [-1.558, 4.486, 5.257], [-3.114, 1.795, 5.269], [-1.561, 4.488, 7.165], [-7.758, 4.503, 7.169], [-12.422, 1.791, 7.164], [-6.182, 1.793, 7.179], [-9.328, 1.79, 7.175], [-4.662, 4.47, 7.191], [-3.124, 1.799, 7.191], [-10.866, 4.485, 7.194], [-7.751, 2.692, 7.662], [-1.554, 2.689, 7.715], [-6.198, 0.005, 7.745], [-0.013, 5.382, 7.731], [-10.883, 2.687, 7.733], [-3.115, 5.381, 7.744], [-9.31, 0.001, 7.743], [-4.656, 2.7, 7.8], [-7.744, 2.686, 9.534], [-1.548, 2.684, 9.606], [-0.022, 5.369, 9.649], [-6.197, 0.006, 9.684], [-3.123, 5.386, 9.652], [-10.882, 2.687, 9.682], [-9.292, 0.002, 9.703], [-4.667, 2.719, 9.824], [-9.277, 1.844, 10.181], [-7.715, 4.42, 10.205], [-10.902, 4.496, 10.224], [-1.579, 4.466, 10.222], [-0.025, 1.778, 10.263], [-3.046, 1.781, 10.271], [-6.278, 1.789, 10.288], [-4.644, 4.577, 10.396], [-9.271, 0.044, 12.273], [-10.806, 2.697, 12.449], [-4.565, 2.609, 12.463], [-7.736, 2.716, 12.468], [-1.386, 1.472, 12.762], [-1.944, 4.156, 12.717], [-6.592, 0.049, 12.838], [-11.64, -0.036, 13.644], [-4.268, 0.102, 13.957], [-12.312, 2.749, 14.674], [-5.995, 2.817, 14.666], [-9.061, 4.1, 14.731], [-3.029, 2.75, 14.839], [-9.21, 1.41, 14.724], [-1.793, 0.16, 15.264], [-6.705, 0.136, 15.742], [-11.746, 0.117, 16.404], [-7.421, 2.807, 16.889], [-4.325, 4.171, 16.943], [-4.3, 1.457, 16.939], [-10.472, 2.803, 16.928], [-1.053, 2.792, 16.987], [-9.309, 0.104, 17.534], [-1.814, 0.096, 18.048], [-6.876, 0.092, 18.606], [-2.644, 2.806, 19.114], [-11.756, 4.165, 19.182], [-11.743, 1.459, 19.177], [-5.648, 2.768, 19.128], [-8.745, 2.82, 19.244], [-4.387, 0.096, 19.653], [-9.351, 0.124, 20.454]]}, "structure_relaxed_in_r2scan": {"lattice_angstrom": [[0.0, 5.38, 0.0], [-12.424, 0.0, 0.0], [2.564, 1.547, 35.795]], "species": ["Nb", "Nb", "Au", "Nb", "Nb", "Nb", "Nb", "Au", "Au", "Nb", "Nb", "Nb", "Nb", "Nb", "Nb", "N", "N", "N", "N", "N", "N", "N", "N", "Al", "Al", "Al", "Al", "Al", "Al", "Al", "Al", "N", "N", "N", "N", "N", "N", "N", "N", "Al", "Al", "Al", "Al", "Al", "Al", "Al", "Al", "N", "N", "N", "N", "N", "N", "N", "N", "Al", "Al", "Al", "Al", "Al", "Al", "Al", "Al", "N", "N", "N", "N", "N", "N", "N", "N", "Al", "Al", "Al", "Al", "Al", "Al", "Al", "Al", "N", "N", "N", "N", "N", "N", "N", "N", "Al", "Al", "Al", "Al", "Al", "Al", "Al", "Al", "N", "N", "N", "N", "N", "N", "N", "N", "Al", "Al", "Al", "Al", "Al", "Al", "Al", "Al", "N", "N", "N", "N", "N", "N", "N", "N", "Al", "Al", "Al", "Al", "Al", "Al", "Al", "Al", "N", "N", "N", "N", "N", "N", "N", "N", "Al", "Al", "Al", "Al", "Al", "Al", "Al", "Al", "N", "N", "N", "N", "N", "N", "N", "N", "Al", "Al", "Al", "Al", "Al", "Al", "Al", "Al", "Nb", "Nb", "Nb", "Au", "Nb", "Au", "Nb", "Au", "Nb", "Nb", "Nb", "Nb", "Au", "Nb", "Nb", "Au", "Nb", "Nb", "Nb", "Nb", "Au", "Nb", "Nb", "Au", "Nb", "Nb", "Nb", "Nb", "Au", "Nb", "Nb", "Au"], "cartesian_positions_angstrom": [[-4.425, 3.95, -14.951], [-9.389, 2.576, -14.489], [-3.272, 1.227, -14.477], [-9.382, 5.19, -14.356], [-0.304, 1.201, -14.33], [-6.322, 1.153, -14.314], [-1.974, 3.88, -13.744], [-6.927, 3.834, -13.318], [-10.769, 1.287, -12.48], [-4.568, 2.661, -12.298], [-12.126, 4.016, -12.314], [-4.607, 5.413, -12.194], [-1.766, 1.176, -12.092], [-7.738, 0.994, -11.989], [-9.368, 3.78, -11.857], [-0.055, 5.327, -10.373], [-3.16, 0.029, -10.309], [-1.54, 2.6, -10.286], [-6.175, 0.07, -10.303], [-7.822, 2.651, -10.245], [-10.85, 2.767, -10.199], [-9.226, 5.343, -10.224], [-4.67, 2.733, -10.183], [-1.612, 4.42, -9.777], [-12.392, 1.777, -9.725], [-6.215, 1.83, -9.637], [-3.128, 1.797, -9.641], [-7.666, 4.446, -9.647], [-10.902, 4.54, -9.63], [-9.347, 1.774, -9.625], [-4.664, 4.509, -9.6], [-1.565, 4.472, -7.827], [-12.417, 1.775, -7.8], [-6.213, 1.798, -7.74], [-3.111, 1.792, -7.75], [-7.738, 4.474, -7.75], [-10.876, 4.501, -7.748], [-9.322, 1.782, -7.736], [-4.661, 4.493, -7.728], [-1.544, 2.687, -7.206], [-0.022, 5.377, -7.187], [-3.091, -0.003, -7.173], [-10.881, 2.686, -7.187], [-9.309, 5.372, -7.164], [-7.768, 2.684, -7.157], [-4.658, 2.691, -7.155], [-6.209, 0.009, -7.142], [-9.315, -0.007, -5.267], [-10.876, 2.688, -5.28], [-6.21, 5.381, -5.254], [-7.766, 2.688, -5.262], [-3.099, 5.377, -5.274], [-4.657, 2.689, -5.262], [-0.008, -0.002, -5.282], [-1.548, 2.691, -5.292], [-10.875, 4.481, -4.686], [-0.002, 1.792, -4.686], [-7.765, 4.481, -4.673], [-9.322, 1.791, -4.682], [-4.654, 4.484, -4.676], [-6.212, 1.795, -4.672], [-1.551, 4.478, -4.68], [-3.099, 1.793, -4.685], [-10.871, 4.483, -2.781], [0.0, 1.793, -2.781], [-7.765, 4.483, -2.781], [-9.318, 1.793, -2.781], [-4.659, 4.483, -2.781], [-6.212, 1.793, -2.781], [-1.553, 4.483, -2.781], [-3.106, 1.793, -2.781], [-9.318, 0.0, -2.193], [-10.871, 2.69, -2.193], [-6.212, 5.38, -2.193], [-7.765, 2.69, -2.193], [-3.106, 5.38, -2.193], [-4.659, 2.69, -2.193], [0.0, 0.0, -2.193], [-1.553, 2.69, -2.193], [-9.318, 0.0, -0.294], [-10.871, 2.69, -0.294], [-6.212, 5.38, -0.294], [-7.765, 2.69, -0.294], [-3.106, 5.38, -0.294], [-4.659, 2.69, -0.294], [0.0, 0.0, -0.294], [-1.553, 2.69, -0.294], [-10.871, 4.483, 0.294], [0.0, 1.793, 0.294], [-7.765, 4.483, 0.294], [-9.318, 1.793, 0.294], [-4.659, 4.483, 0.294], [-6.212, 1.793, 0.294], [-1.553, 4.483, 0.294], [-3.106, 1.793, 0.294], [-10.871, 4.483, 2.193], [0.0, 1.793, 2.193], [-7.765, 4.483, 2.193], [-9.318, 1.793, 2.193], [-4.659, 4.483, 2.193], [-6.212, 1.793, 2.193], [-1.553, 4.483, 2.193], [-3.106, 1.793, 2.193], [-9.318, 0.0, 2.781], [-10.871, 2.69, 2.781], [-6.212, 5.38, 2.781], [-7.765, 2.69, 2.781], [-3.106, 5.38, 2.781], [-4.659, 2.69, 2.781], [0.0, 0.0, 2.781], [-1.553, 2.69, 2.781], [-9.323, 0.004, 4.675], [-10.872, 2.697, 4.68], [-6.206, 5.383, 4.68], [-7.764, 2.692, 4.69], [-3.11, 5.386, 4.682], [-4.656, 2.696, 4.669], [0.002, 0.001, 4.68], [-1.558, 2.691, 4.686], [-10.87, 4.488, 5.28], [0.0, 1.795, 5.267], [-7.767, 4.497, 5.261], [-9.326, 1.793, 5.269], [-4.656, 4.477, 5.279], [-6.195, 1.799, 5.268], [-1.557, 4.49, 5.268], [-3.118, 1.799, 5.282], [-1.56, 4.494, 7.161], [-7.77, 4.508, 7.154], [-12.42, 1.794, 7.162], [-6.182, 1.804, 7.164], [-9.331, 1.793, 7.17], [-4.656, 4.469, 7.182], [-3.131, 1.804, 7.188], [-10.866, 4.489, 7.193], [-7.754, 2.697, 7.686], [-1.558, 2.692, 7.728], [-6.2, 0.008, 7.74], [-0.011, 5.383, 7.765], [-10.881, 2.694, 7.77], [-3.116, 5.385, 7.772], [-9.311, 0.008, 7.791], [-4.663, 2.704, 7.85], [-7.742, 2.69, 9.531], [-1.545, 2.686, 9.596], [-0.024, 5.371, 9.666], [-6.191, 0.004, 9.616], [-3.114, 5.391, 9.66], [-10.888, 2.7, 9.693], [-9.293, 0.012, 9.727], [-4.668, 2.718, 9.853], [-9.27, 1.87, 10.234], [-7.68, 4.422, 10.24], [-10.902, 4.505, 10.299], [-1.583, 4.457, 10.251], [-0.03, 1.786, 10.286], [-3.04, 1.784, 10.312], [-6.297, 1.752, 10.319], [-4.664, 4.605, 10.411], [-9.199, 0.039, 12.289], [-10.801, 2.641, 12.548], [-4.605, 2.589, 12.472], [-7.758, 2.722, 12.489], [-1.407, 1.326, 12.843], [-1.917, 4.021, 12.692], [-6.55, 0.054, 12.89], [-11.647, -0.128, 13.618], [-4.202, 0.053, 13.873], [-12.346, 2.676, 14.698], [-6.005, 2.784, 14.691], [-9.049, 4.076, 14.759], [-3.053, 2.717, 14.85], [-9.218, 1.391, 14.709], [-1.806, 0.064, 15.252], [-6.646, 0.127, 15.757], [-11.718, 0.056, 16.432], [-7.361, 2.792, 16.908], [-4.351, 4.082, 16.981], [-4.241, 1.376, 16.971], [-10.453, 2.746, 16.945], [-1.043, 2.707, 17.008], [-9.267, 0.074, 17.503], [-1.814, -0.002, 18.054], [-6.861, 0.001, 18.641], [-2.622, 2.686, 19.13], [-11.74, 4.104, 19.209], [-11.809, 1.39, 19.169], [-5.627, 2.66, 19.172], [-8.701, 2.752, 19.263], [-4.377, 0.012, 19.654], [-9.348, 0.092, 20.417]]}}], "run_times": ["structure search with the learned potential PET-MAD (191 atoms): 752 s on 16 vCPUs (AMD EPYC).", "r²SCAN relaxation in our DFT code (191 atoms): 519 s on 16 vCPUs (AMD EPYC).", "r²SCAN single point in our DFT code (191 atoms): 509 s on 16 vCPUs (AMD EPYC)."]}